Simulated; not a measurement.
{"formula": "CdGa2Se2S2", "space_group": "C2", "property": "spin–orbit splittings at the band edges", "method": {"name": "r²SCAN with spin–orbit coupling", "program": "dft", "known_error": "In our tests on 11 semiconductors with no atom heavier than tellurium, r²SCAN's split-off energies were typically 5% under the measured ones (in Carrier and Wei, arXiv:cond-mat/0403409), while its gaps are usually too narrow, and its spin splittings have had only one test against measurement (Sakano et al., arXiv:1205.3005)."}, "notes": ["The bands, and so the gap, were made self-consistent with spin–orbit coupling, with no atom moved.", "The remaining notes are on the crystal's structure and ground state.", "The gap in r²SCAN+rVV10 is typically 20 to 30% too narrow, by our tests."], "values": {"r²SCAN_gap_without_the_coupling_eV": 2.3, "r²SCAN_gap_with_the_coupling_eV": 2.24, "valence_top_at": "Γ", "conduction_bottom_at": "Γ", "valence_split_off_energy_eV": 0.25, "valence_spin_splitting_meV": 0, "valence_spin_splitting_coefficient_α_eV_Å": 0.17, "conduction_spin_splitting_meV": 0, "conduction_spin_splitting_coefficient_α_eV_Å": 0.13}, "measured": ["Measured on CdGa2S2Se2 (phase not stated): band gap 2.67 eV (300 K, direct, absorption)."], "structure": {"cell": {"a": 7.922, "b": 10.425, "c": 5.606, "beta": 133.69}, "sites": [["Cd", "2a", 0, 0, 0], ["Ga", "2a", 0, 0.4976, 0], ["Ga", "2b", 0, 0.7409, 0.5], ["Se", "4c", 0.2211, 0.3551, 0.4676], ["S", "4c", 0.2239, 0.6308, 0.989]], "relaxed_in": "r²SCAN+rVV10", "starting_structure": "a calculated one from the Materials Project"}, "ground_state": {"method": "r²SCAN+rVV10", "program": "dft", "energy_above_hull_meV_per_atom": 3, "magnetic_order": "none"}, "notes_on_the_results": {"notes": ["Without the coupling, the valence edge at Γ has three levels within 159 meV. With it, the second pair of levels there lies 108 meV lower than the first, and the third 325 meV lower. That fits one threefold level which the crystal field has split, with a split-off energy of 248 meV, though the levels' orbitals weren't examined.", "Without the coupling, the conduction edge isn't a threefold level that lies clear of the other bands, so it gets no split-off energy.", "Spins at the valence edge: the band's two branches lie within 1 meV of each other. Near Γ they part by 2αk, with a linear coefficient α of 0.17 eV Å along [1 0 −1], 0.07 along [2 0 3], and next to nothing at right angles to both. The spins mix Rashba's pattern with a radial one. Their component along any one axis makes up at most 86% of their squared length, with each direction of k weighted by its splitting squared. Rashba's pattern makes up 79% of the spins' squared length, with the same weights.", "Spins at the conduction edge: the band's two branches lie within 1 meV of each other. Near Γ they part by 2αk, with a linear coefficient α of 0.13 eV Å roughly along [1 0 2], 0.10 roughly along [3 0 1], and next to nothing at right angles to both. The spins circle round the point at right angles to k, in Rashba's pattern. Their component along any one axis makes up at most 61% of their squared length, with each direction of k weighted by its splitting squared. Rashba's pattern makes up 99% of the spins' squared length, with the same weights."]}, "run_times": {"this_property": ["r²SCAN single point, 2 runs (7 atoms): 7 s (60 k-points) and 39 s (245 k-points) on 4 vCPUs (Intel Xeon).", "r²SCAN single point with band energies, 2 runs (7 atoms, 60 k-points): 6 s (bands at 5 k-points) and 18 s (bands at 121 k-points) on 4 vCPUs.", "r²SCAN+SOC single point with band energies (7 atoms, 60 k-points, with a search for the band edges over many further k-points): 20 s on 16 vCPUs (AMD EPYC).", "Together these used 10 vCPU-minutes."]}}